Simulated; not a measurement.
{"formula": "Na3Sc2PuSe6", "space_group": "C2/m", "property": "magnetic ground state among collinear orders", "method": {"name": "r²SCAN", "program": "dft", "known_error": "On compounds of Ce, Yb and the actinides in our tests, it told rightly whether a magnet has a net moment or is an antiferromagnet in 29 of 41, and gave moments to 30 of 43 that have no magnetic order."}, "notes": ["The moments are spins alone, and a site's is that within a sphere whose radius is about 0.4 of its atom's shortest bond.", "The values with spin–orbit coupling rest on a further run, with no atom moved and the spins started along c. All the others leave it out. A small change in an actinide's spin doesn't show that the coupling matters little.", "A partly filled 5f shell has several states in r²SCAN, and a calculation can end in one that is up to 0.1 eV per atom above the lowest, with another gap and another ranking of the magnetic orders.", "The moments on plutonium are the spins alone, without the orbital moment, which opposes the spin and is usually as large or larger. The real moments on plutonium, and their order, may be quite different, or they may vanish. With five 5f electrons plutonium's real moment is about 1 μB at most, and with six it is zero, so a larger spin here doesn't mean a larger real moment.", "r²SCAN puts the filled 5f levels of plutonium too high and the empty ones too low, so the real gap may be much wider than r²SCAN's."], "caution": "Some of these results are doubtful; see the notes after them.", "structure": {"cell": {"a": 6.977, "b": 12.16, "c": 7.271, "beta": 108.89}, "sites": [["Na", "2a", 0, 0, 0], ["Na", "4g", 0, 0.337, 0], ["Sc", "4h", 0, 0.1674, 0.5], ["Pu", "2d", 0, 0.5, 0.5], ["Se", "4i", 0.2242, 0, 0.724], ["Se", "8j", 0.2499, 0.3244, 0.7238]], "relaxed_in": "r²SCAN", "starting_structure": "a calculated one from the Alexandria database"}, "values": {"magnetic_order": "ferromagnetic", "kind_of_order_is_decided_in_this_method": false, "net_moment_μB_per_formula_unit": 5.0, "magnetisation_T": 0.2, "site_moments_μB": {"Pu": 4.79}, "with_spin_orbit": {"sizes_of_spin_moments_μB": {"Pu": 4.62}, "net_spin_moment_μB_per_formula_unit": 4.86}, "without_it_on_the_same_k_points": {"sizes_of_spin_moments_μB": {"Pu": 4.79}, "net_spin_moment_μB_per_formula_unit": 5.0}, "list_of_orders": [{"order": "spins opposed in all of the Pu–Pu pairs at 6.98 Å, half at 7.01 Å and none at 7.27 Å", "energy_meV_per_magnetic_atom": -0.2}, {"order": "spins opposed in none of the Pu–Pu pairs at 6.98 Å, none at 7.01 Å and all at 7.27 Å", "energy_meV_per_magnetic_atom": -0.1}, {"order": "spins opposed in all of the Pu–Pu pairs at 6.98 Å, half at 7.01 Å and all at 7.27 Å", "energy_meV_per_magnetic_atom": 0.0}, {"order": "parallel spins", "energy_meV_per_magnetic_atom": 0}]}, "ground_state": {"method": "r²SCAN", "program": "dft", "energy_above_hull_meV_per_atom": 11}, "notes_on_the_results": {"notes": ["By their coarse meshes of k-points, the list's energies can be several meV off.", "The magnetic order is undecided, since the lowest states are too close to rank with confidence. One of them has opposed spins and no net moment, and the values are for another.", "No state is clearly lower than this one, of those found from seven collinear starts. The list's distances and energies, per Pu, are from rougher runs with fewer k-points, on the structure relaxed from parallel spins. With the two compared states relaxed and with the full k-points, the lowest of them lies 0.1 meV per Pu below this state, which is too little to count. The gap depends on the order: in r²SCAN and on the same k-points, another state, with opposed spins and no net moment, has a gap that is 0.10 eV wider. The list leaves out further states, from +4.6 up."]}}